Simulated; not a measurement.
{"formula": "Zr3Ta3N", "space_group": "Fd-3m", "property": "optical response and colour of a metal", "method": {"name": "r²SCAN", "program": "dft", "known_error": "In our tests on 21 metals, its reflectance near 633 nm missed the measured one by 4 percentage points in the median, but by 19 to 28 in copper, TiN and AuAl₂, and in an earlier test by 38 in VN."}, "notes": ["The spectrum is that of independent particles, without local fields or spin–orbit coupling. The free electrons' damping isn't calculated, but taken as 0.1 eV. The transitions between bands are smeared by 0.1 eV, and their lifetimes, which would smooth peaks and dips, are left out.", "A reflectance is a flat surface's at normal incidence, and the colour is that of its mirror reflection in daylight. They and ε are means over polarisations. The film is free-standing and has that mean ε, and the sunlight is AM1.5G. The sphere is far smaller than the wavelength, and a value for a range is a mean over photon energy. The dip is the lowest clear local minimum from 390 to 750 nm, and its place is only rough.", "The lowest plasmon is taken as the first energy at which ε₁ rises through zero with an ε₂ under 2, or under 5 if that zero is sharp. The strongest peak of energy loss can lie far higher. Over 8 eV ε₁ often grazes zero, so the plasmon can be many eV wide, and another zero could have counted. Its energy hasn't been tested against measurement."], "structure": {"origin_choice": 2, "cell": {"a": 12.623}, "sites": [["Zr", "48f", 0.4407, 0.125, 0.125], ["Ta", "16c", 0, 0, 0], ["Ta", "32e", 0.2081, 0.2081, 0.2081], ["N", "16d", 0.5, 0.5, 0.5]], "relaxed_in": "r²SCAN", "starting_structure": "a calculated one from the Alexandria database"}, "values": {"unscreened_plasma_energy_of_free_electrons_eV": 2.19, "lowest_plasmon_eV": 19.81, "interband_onset_eV": null, "reflectance_percent": {"450 nm": 56, "550 nm": 53, "633 nm": 56, "650 nm": 57}, "permittivity_at_633_nm": {"ε1": -1.7, "ε2": 21}, "dip_in_reflectance": {"wavelength_nm": 580, "reflectance_percent": 52}, "interband_ε2": {"0.5 eV": 126, "0.75 eV": 66, "1 eV": 45, "1.25 eV": 38, "1.5 eV": 24, "2 eV": 20, "3 eV": 16, "5 eV": 9.8}, "plasmonic_quality_−ε1/ε2_at_633_nm": 0.08, "colour_CIELAB": {"L*": 78, "a*": 1, "b*": -3, "C*": 3}, "sunlight_absorbed_by_an_opaque_piece_percent": 38, "daylight_through_a_10_nm_film_percent": 21, "absorption_of_a_small_sphere_in_water_um2_per_um3": {"400 to 700 nm": 13, "700 to 1350 nm": 4.8}, "mean_interband_ε2_from_800_to_2500_nm": 53}, "ground_state": {"method": "r²SCAN", "program": "dft", "energy_above_hull_meV_per_atom": 85, "magnetic_order": "none"}, "notes_on_the_results": {"notes": ["The mean ε₁ first rises through zero at 2.04 eV, but with an ε₂ of 19 that is too damped to count as a plasmon. The lowest zero that is sharp, or has little loss, is the plasmon at 19.81 eV.", "The mean ε₂ of the transitions between bands is already over 1 at 0.3 eV, the lowest energy that is looked at, so no onset is given. A clear window, in which it stays under 1 just above the plasmon, is looked for only where the plasmon lies under 5 eV.", "The absorption of a small sphere of it in water has no strong, clear peak between 0.5 and 5 eV, but rises to 51 μm² per μm³ by 5 eV. The sphere's plasmon needs ε₁ near −3.5 and a small ε₂."]}, "run_times": {"this_property": ["r²SCAN single point with independent-particle optics (28 atoms, 5×5×5 k-mesh, 429 bands, k·p interpolation between the k-points): 3.5 min on 4 vCPUs (Intel Xeon)."]}}